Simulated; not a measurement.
{"formula": "CaYPd2In4", "space_group": "Amm2", "property": "electric field gradients and quadrupole couplings", "method": {"name": "r²SCAN", "program": "our DFT code", "known_error": "In our tests on 74 crystals, 83 quadrupole couplings of various elements lay typically 10% from the measured ones, and within 25% four times in five, though small ones can be far off."}, "notes": ["The gradients are for atoms at rest. Vzz is the tensor's principal value of largest size. A coupling is the size of eQVzz/h, for the isotope's tabulated quadrupole moment Q (Stone, IAEA, INDC(NDS)-0833, 2021). A site's number counts its element's sites in the structure's order.", "Spin–orbit coupling is left out, which can move the gradients at and beside In. In our tests it moved some heavy elements' by next to nothing, and Bi's in Bi₂Se₃ by over half."], "caution": "Some of these results are doubtful; see the notes after them.", "values": {"sites": {"Ca": {"Vzz_1e21_V_per_m2": 2.06, "asymmetry": 0.85, "isotope": "43Ca", "quadrupole_coupling_size_MHz": 2.03, "highest_NQR_line_MHz": 0.402}, "Y": {"Vzz_1e21_V_per_m2": 6.64, "asymmetry": 0.78}, "Pd1": {"Vzz_1e21_V_per_m2": -4.19, "asymmetry": 0.75, "isotope": "105Pd", "quadrupole_coupling_size_MHz": 66.9, "highest_NQR_line_MHz": 18.4}, "Pd2": {"Vzz_1e21_V_per_m2": -3.93, "asymmetry": 0.21, "isotope": "105Pd", "quadrupole_coupling_size_MHz": 62.7, "highest_NQR_line_MHz": 18.7}, "In1": {"Vzz_1e21_V_per_m2": 8.97, "asymmetry": 0.32, "Vzz_axis": "along c", "isotope": "115In", "quadrupole_coupling_size_MHz": 167, "highest_NQR_line_MHz": 27.7}, "In2": {"Vzz_1e21_V_per_m2": 6.69, "asymmetry": 0.2, "Vzz_axis": "along c", "isotope": "115In", "quadrupole_coupling_size_MHz": 125, "highest_NQR_line_MHz": 20.8}}}, "structure": {"cell": {"a": 7.611, "b": 4.473, "c": 10.506}, "sites": [["Ca", "2a", 0, 0, 0], ["Y", "2b", 0.5, 0, 0.1405], ["Pd", "2a", 0, 0, 0.2821], ["Pd", "2b", 0.5, 0, 0.8577], ["In", "4c", 0.1995, 0, 0.7112], ["In", "4c", 0.3014, 0, 0.4288]], "relaxed_in": "r²SCAN", "starting_structure": "a calculated one from the Open Quantum Materials Database"}, "ground_state": {"method": "r²SCAN", "program": "our DFT code", "energy_above_hull_meV_per_atom": 12, "magnetic_order": "none"}, "notes_on_the_results": {"notes": ["By Löwdin's projections, In1's p orbital along the axis of Vzz holds 0.70 electrons, and the two across it 0.81 each on average; In2's p orbital along the axis of Vzz holds 0.72 electrons, and the two across it 0.80 each on average. These counts move charge from anions to cations, so they compare only between sites with like neighbours, and to about 0.03 electron. In our tests an imbalance of under 0.2 electron followed the gradient poorly.", "The gradient at Pd1 and Pd2 is what is left of large parts that cancel. In our repeats of gradients over 0.3 × 10²¹ V/m² that passed our other checks, our DFT code's and VASP's sizes differed by over a quarter at 3 of 36 sites of Pd and 12 of 55 of Pt.", "At Ca, Y, Pd1 and Pd2, a coarser mesh of k-points may change the gradient by up to a quarter, or by 0.04 × 10²¹ V/m² where it is small.", "Where the asymmetry is near 1, Vzz's sign and axis say little."]}, "run_times": {"this_property": ["Our DFT code, r²SCAN single point with electric field gradients, 2 runs (8 atoms): 23 s (1,080 k-points) and 37 s (2,240 k-points) on 16 vCPUs (AMD EPYC).", "Our DFT code, r²SCAN single point (8 atoms, 540 k-points): 51 s on 4 vCPUs (AMD EPYC).", "Together these used 19 vCPU-minutes."]}}